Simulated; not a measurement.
{"formula": "Ba2CaBi2", "space_group": "Cmc2_1", "property": "point defect", "of": {"defect": "Ba vacancy", "site": ["Ba", "4a", 0, 0.0361, 0]}, "method": {"name": "HSE06 supercell at one k-point, with the atoms held where r²SCAN+rVV10 left them after a search in PBEsol, and corrected for its size", "program": "VASP 6.6.1, with our DFT code for the band gap and the permittivities, and pydefect 0.10.1 for the correction"}, "notes": ["Charges from +2 to −2 were calculated, in a supercell of 50 atoms whose images lie 13.2 Å apart. There, at one mean-value k-point, away from Γ, VASP relaxed 20 defect structures with PBEsol, and then, with r²SCAN+rVV10, the best at each charge that the defect held. A relaxation stops, often at its first step in the second functional, once it is predicted to gain under 4 meV more in the first or 8 meV in the second, and that gain is counted. One that runs out of steps may have up to 50 meV left. The size correction (after Kumagai and Oba) uses a static permittivity of 14.4 to 15.3 by axis. Of two sites it is on the one that is lowest at a charge of −2, by 0.34 eV in PBEsol. Its other charges were started only there, and on another site its levels may differ.", "At a charge of 0 or above, the vacancy's holes can bond the anions around it in many ways. So further starting structures brought those anions together, or moved one towards the empty site. The most promising new structures, if any, were also relaxed in r²SCAN+rVV10, and count where it finds them clearly lower. A still lower one isn't ruled out.", "The remaining notes are on the crystal's structure and ground state.", "Without spin–orbit coupling, the gap in r²SCAN+rVV10 of a compound of Pb, Bi or Po can be far wider than the real one, as it is in PbTe and Bi₂Te₃.", "With spin–orbit coupling a gap in r²SCAN+rVV10 is usually too narrow, so it needn't be nearer the real one than the gap without."], "caution": "Some of these results are doubtful; see the notes after them.", "structure": {"cell": {"a": 5.169, "b": 19.292, "c": 8.694}, "sites": [["Ba", "4a", 0, 0.0361, 0], ["Ba", "4a", 0, 0.2018, 0.3338], ["Ca", "4a", 0, 0.404, 0.1521], ["Bi", "4a", 0, 0.1762, 0.7428], ["Bi", "4a", 0, 0.438, 0.7903]], "relaxed_in": "r²SCAN+rVV10", "starting_structure": "a calculated one from the Alexandria database"}, "values": {"host_band_gap_eV": 1.36, "stable_charges": [2, -2], "further_charges_may_be_stable": true, "transition_levels": [{"charges": "+2/-2", "above_valence_band_eV": 0.37, "below_conduction_band_eV": 0.99}]}, "ground_state": {"method": "r²SCAN+rVV10", "program": "our DFT code", "energy_above_hull_meV_per_atom": 1, "magnetic_order": "none"}, "notes_on_the_results": {"notes": ["VASP then ran HSE06 on six of the defect's structures and on the perfect cell, with the atoms held. Those are the states that were stable in r²SCAN or might become so, and the hybrid hasn't tested any other charge. The valence-band top is the perfect cell's highest level, moved by r²SCAN's step from its k-point to the true top, and the gap of 1.4 eV is HSE06's by our DFT code. These values leave out spin–orbit coupling, which narrows the ground state's gap by 0.37 eV.", "As the Fermi level rises through the gap, the defect's charge goes from +2 to −2. (+2/−2) lies 0.37 eV above the valence-band top and 0.99 eV below the conduction-band bottom. It takes more than one electron at once (negative U), and there the charge +1 lies 0.07 eV higher, 0 lies 0.48 eV higher and −1 lies 0.19 eV higher.", "Counting from the valence-band top, the study from r²SCAN+rVV10's energies, in the same gap, has (+2/−2) unsettled at 0.32 eV. Not all of that study's levels are settled.", "At a charge of −2, its 5 nearest Bi (at first 3.51 to 3.69 Å away) move about 0.1 Å outwards, and its 4 nearest Ca (at first 3.86 to 4.14 Å away) move about 0.3 Å inwards. At a charge of +2, one Bi atom nearby moves 3.5 Å, into the empty site, and then has 2 Bi at 3.16 to 3.19 Å and 4 Ca at 3.60 to 3.66 Å.", "At a charge of +2 it has in effect become Bi on Ba's site beside a vacancy of Bi. No barrier to that change was calculated, so a plain vacancy may persist, with other levels. Only the nearest neighbours are listed, so longer bonds may be left out."], "on_the_method": {"known_error": "This sort of defect wasn't checked systematically, but donors' levels deeper than 0.1 eV were 0.3 eV from measured ones on average, and anion vacancies' 0.5 eV."}}, "run_times": {"this_property": ["Our DFT code, r²SCAN single point, 2 runs (10 atoms): 14 s (24 k-points) and 33 s (120 k-points) on 4 vCPUs (AMD EPYC).", "Our DFT code, r²SCAN single point with band energies, 2 runs (10 atoms, 24 k-points): 16 s (bands at 8 k-points) and 36 s (bands at 49 k-points) on 4 vCPUs (AMD EPYC).", "Our DFT code, HSE06 single point with band energies (10 atoms, 48 k-points, bands at 1 k-point): 1.8 min on 32 vCPUs (AMD EPYC).", "Our DFT code, r²SCAN single point with band energies (10 atoms, 48 k-points, bands at 4 k-points): 19 s on 4 vCPUs (AMD EPYC).", "Our DFT code, r²SCAN DFPT Γ-point phonons, permittivity and Born charges with their ground state (10 atoms, 48 k-points, 324-point k-mesh for the density and further k-points of its own for the field's response): 2.6 min on 16 vCPUs (AMD EPYC).", "pydefect, finite-size charge corrections, 30 runs: 2 to 4 s each on 4 vCPUs (AMD EPYC), summing to 74 s.", "Its runs, timed or not, include those on the perfect crystal, and the semilocal search for the defect's structures."]}}